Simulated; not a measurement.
{"formula": "ZrFe2Zn20", "space_group": "Fd-3m", "property": "orbital make-up of the electronic states", "method": {"name": "r²SCAN, with Löwdin's projections of the states", "program": "our DFT code", "known_error": "In our tests on 61 crystals, our DFT code and VASP agreed within 0.05 eV on a centre and 1 point on a share nine times in ten, but another choice of orbitals often changes a share by 10 to 60% of itself, and typically moves a centre by 0.1 eV, or by 0.3 for an early metal's d and 0.7 for a metal's p."}, "notes": ["Our DFT code projects the states on free atoms' orbitals, made orthogonal by Löwdin's method, and our own script averages over energy, so counts and shares are approximate.", "A shell's centre is the mean energy of the middle 80% of its filled states, over all its element's atoms, and its marks are the means around their 10% and 90% points. Its count includes its share of the bonds, so a formally empty shell has one too.", "In our tests against measurement (in arXiv:1505.05245 and arXiv:2007.11150), r²SCAN put the d states of Zn and Cd 1.6 to 3.2 eV too high.", "Energies are from the Fermi level, and states are counted down to −12 eV, or −17 for Zr 4d and Zn 3d. A shell may have gaps between its marks, so its centre is a mean and needn't be a level. Weight in a distant band can pull a mark far out, and the centre too.", "Densities of states are of both spins, and are converged to about 5%, except beside narrow peaks and in dips. Those at the Fermi level are averaged over about 0.1 eV, so beside a steep edge they take in its tail.", "The remaining notes are on the crystal's structure and ground state.", "r²SCAN can give a metal moments that are too large, or that the real one lacks, and can choose the wrong order."], "caution": "Some of these results are doubtful; see the notes after them.", "structure": {"origin_choice": 2, "cell": {"a": 13.786}, "sites": [["Zr", "8a", 0.125, 0.125, 0.125], ["Fe", "16d", 0.5, 0.5, 0.5], ["Zn", "16c", 0, 0, 0], ["Zn", "48f", 0.4888, 0.125, 0.125], ["Zn", "96g", 0.0596, 0.0596, 0.3245]], "relaxed_in": "r²SCAN", "starting_structure": "a calculated one from the Materials Project"}, "values": {"filled_shells": {"Zr 4d": {"electrons_per_atom": 4.1, "centre_eV": -1.74, "lower_mark_eV": -5.6, "upper_mark_eV": -0.5}, "Fe 3d": {"electrons_per_atom": 7.2, "centre_eV": -1.98, "lower_mark_eV": -3.9, "upper_mark_eV": -0.6}, "Zn 3d": {"electrons_per_atom": 10.0, "centre_eV": -7.61, "lower_mark_eV": -8.3, "upper_mark_eV": -7.0}}, "states_at_the_fermi_level_per_eV_per_atom": 0.28, "mean_states_per_eV_per_atom_in_ranges_from_the_fermi_level": {"−1.5 to 0 eV": 0.44, "−0.3 to 0 eV": 0.28, "0 to 0.3 eV": 0.28, "0 to 1.5 eV": 0.26}, "shares_at_the_fermi_level_percent": {"Fe 3d": 30, "Zr 4d": 10, "Zn 3d": 2, "the rest": 57}, "states_at_the_fermi_level_per_eV_per_atom_of_its_element": {"Zr 4d": 0.67, "Fe 3d": 0.96, "Zn 3d": 0.007}}, "ground_state": {"method": "r²SCAN", "program": "our DFT code", "energy_above_hull_meV_per_atom": 0, "magnetic_order": "ferromagnetic", "kind_of_order_is_decided_in_this_method": false}, "notes_on_the_results": {"notes": ["Within 1.5 eV of the Fermi level the density of states, per eV and atom and averaged over about 0.1 eV, is highest (0.72) at −0.80 eV. It stays above half of that from −1.58 to −0.48 eV, which reaches beyond those 1.5 eV. Within 1.5 eV of the Fermi level it is lowest (0.21) at +0.85 eV.", "The rest of the states lies in shells that aren't named, such as most elements' outer s, or in no orbital, as between the atoms. At the Fermi level it is so large that the named shells are a poor description. Most metals' empty p shells aren't projected on, so their neighbours' counts and shares take in part of that weight.", "The remaining notes are on the crystal's structure and ground state.", "The magnetic order is undecided, since the lowest states are too close to rank with confidence."]}, "run_times": {"this_property": ["Our DFT code, r²SCAN single point with density of states (46 atoms, 5×5×5 k-mesh, 9×9×9 k-mesh for the density of states, spin-polarised): 3.9 min on 16 vCPUs (AMD EPYC)."]}}